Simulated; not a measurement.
{"film": "amorphous In–Zn oxide (In:Zn = 1:1)", "defect": "one added O", "series": "Added O atoms in amorphous In–Zn oxide (In:Zn = 1:1), from site to site", "method": "Plane-wave PAW DFT in our DFT code, at the one k-point (¼, ¼, ¼) and at the film's own fixed lattice. r²SCAN found the structures, with the middle of a smooth cutoff at 330 eV in the searches and then at 540 eV. HSE06, DD-PBE0 and HISS are single points at those structures, at 510 eV. DD-PBE0 has 1/ε∞ = 0.248 of exact exchange, by the film's calculated ε∞, and HISS is a double range-separated hybrid. An even number of electrons was relaxed without spin, and then tested for a lower magnetic state in r²SCAN, but in the hybrids only at a peroxide's saddles with a narrow gap. \"HSE06, relaxed\" is no single point, but has each structure converged again in HSE06. At each charge DFT relaxed starting structures about the site. Where a first round of those gave a form of the wanted sort, with an even number of electrons, a learned potential proposed more. The lowest form of that sort was taken, which needn't be the lowest in the cell. Where hops were searched, it then settled, step by step, into any lower minimum that it reaches with its charge kept, either over less than 0.2 eV or, if that minimum is no hop away, by a way no higher than its lowest hop. The film wasn't annealed about it. At −2 the added O is an oxide ion like the rest, and is taken to be the one that is left over when all O are matched to the perfect film's sites by the least movement. At 0 two O are bonded, as a peroxide. The first starts lay within about 3.5 Å of the chosen O, and were followed wherever they relaxed to. The charge −1, which has one hole within 4.2 Å of the added O, was searched from their forms. A single hole counts as trapped if two atoms have at least 0.45 of its spin in r²SCAN, by Hirshfeld's moments. r²SCAN tends to spread a hole, and to distort the film too little about it. It may find none where a hybrid would, and the hybrids' single points may bind one too weakly. That, or a missed form, would make the correlation energy U too low. So a hole was also relaxed in HSE06 directly, with the metals pushed back from one O near the defect, and the spin set there. It began from r²SCAN's lowest minimum, or from the form with no hole, and r²SCAN's starts may include its result. In \"HSE06, relaxed\", levels and comparisons between sites take the lower of the two forms, unless that hole went over 4.2 Å away. Where it's over 0.1 eV the lower, those comparisons leave out the other methods' values that involve this charge, as a film's means always do. They leave out those values in every method where HSE06's hole didn't stay at the defect, and r²SCAN's lies over 0.2 eV above one that spread or went elsewhere. A formation energy has the Fermi level at the same method's conduction edge, counts O from ½O₂ at rest, and has Kumagai and Oba's correction for a charge's images. A level (q/q′) is the Fermi level at which those charges' lowest forms tie. Unless they say otherwise, levels are counted from the same method's conduction edge in the perfect cell, with its atoms at rest, so a positive one is in the band. The valence edge is that cell's highest filled level, and a level under it means that the holes would rather be in the band. Two charges' forms may lie at different places, and what is calculated from both then includes the energy of that move. The edges are from a 2×2×2 mesh through Γ. Electrons that spread over more than a quarter of the atoms are the band's, and give no value. Atoms' charges and spins, lengths and harmonic wavenumbers are r²SCAN's, the last with all but the defect's own atoms held. A free energy adds the ideal gases, those atoms' modes and an O₂'s spin states, less the chosen O's three modes for each O of the film that those atoms include or replace, and no other change in the film's vibrations or edges. To see whether the glass itself had relaxed, each of r²SCAN's forms was undone and relaxed, which can miss a gain. A form one hop away wasn't, and may include one. It's the end of a hop that was recorded, and others may end lower. In, Ga and Zn count as bonded to O, F or N within 2.65, 2.35 and 2.5 Å, and to Cl within 0.35 more. Two anions are bonded within 2.1 Å, or 2.3 with Cl. A metal's count of O leaves out an added O₂. Its bond to O is broken or made if it passes that length by 0.15 Å on both sides. Coordinates are in Å from the middle of the defect's anions, or from the O that has most of a lone hole, as are a form's distances to the chosen site and to other forms. The film's change leaves out any atom that is added or taken out, with its bonds.", "film's_making": "The film is modelled by 7 cubic, periodic and stoichiometric cells of 162 atoms, with no surface and no hydrogen of their own. A learned potential cooled each from a melt, at 10 K/ps from 1,900 to 700 K, at no pressure. 5 more of this film's cells were dropped for beginning to crystallise. r²SCAN relaxed the cells to zero pressure, though a cube keeps a shear stress of about 1 GPa, and aged them: it put a vacancy (neutral, and +2) or a proton at each O, or a hydride beside each metal atom, relaxed, undid that and relaxed again, and kept any form that was over 0.04 eV lower with no O–O or metal–metal bond. A wider search can still find lower ones. A sputtered or ALD film isn't made so, and its structure may differ.", "known_errors": "At 30 sites of ten such defects in three compositions, r²SCAN's search was repeated with up to twice the starts and other random shakes. Of their 55 forms, 51 kept their energy within 0.05 eV. The other four differed by 0.3 to 0.5 eV (20 to 35% of r²SCAN's mean gap), two each way, so a search can miss a lower form. In cells four times as large, relaxed again in r²SCAN at the lower cutoff and with no new search, 55 formation energies moved by 0.13 eV, and 39 levels by 0.12 (root mean squares; both about 9% of that gap). Those of charged added O, of two holes and of two trapped electrons moved by up to 0.5. At the same structures, 16 r²SCAN levels differed in VASP by 0.04 eV, and 47 formation energies by 0.08 (root mean squares; 3 and 6% of that gap). From each method's conduction edge, 27 two-electron levels of added O, and of N, F or Cl in an O's place, lay on average 0.60 eV higher in r²SCAN than in the RPA with G₀W₀'s edge, and 0.42 higher in HSE06 (20 and 14% of G₀W₀'s gap). DD-PBE0's and HISS's differed from the RPA's by 2 and 4% of it (root mean squares).", "lab_check": "No energy or level of this defect in an amorphous film was compared with a measurement, so those and their trends with composition are unchecked. We found no sound measured energy of a peroxide of In, Ga or Zn. In crystals, the enthalpies of making Li₂O₂, SrO₂ and BaO₂ from their metals' oxides and O₂ were compared with measured ones, at 298 K and with r²SCAN's harmonic modes. HSE06's were too high by 0.29 eV for each added O (a root mean square; 49% of their size), which misses our bar of 0.2 eV, DD-PBE0's by 49%, HISS's by 41% and r²SCAN's by 27%. HSE06's changes between metals were off by 17% of the measured changes, within our bar of 50%. HSE06's gap of amorphous InGaZnO₄ is 21% under measured ones, and DD-PBE0's and HISS's are 8 to 9% over.", "cell": {"atoms": "In36 Zn36 O90", "side_Å": 12.79, "film's_density_g/cm³": 6.32}, "site": "cell 5, site 105, an O that was chosen at random, apart from its cell's others", "cell's_gap_eV": {"r²SCAN": 0.99, "HSE06": 2.07, "DD-PBE0": 2.74, "HISS": 2.95, "HSE06, relaxed": 2.12}, "calculated_static_permittivity_in_the_correction": 14.6, "charges": [{"charge": "0", "starting_structures": "39", "it_is": "a peroxide ion", "bonds": ["O–O at 1.489 Å"], "its_anions": [{"atom": "O", "its_metals_(and_how_many_O_each_has)": "Zn at 1.99 Å (4 O), Zn at 2.16 Å (4 O), In at 2.21 Å (6 O)", "Bader_charge_e": -0.73}, {"atom": "O", "its_metals_(and_how_many_O_each_has)": "Zn at 2.12 Å (4 O), Zn at 2.19 Å (4 O), In at 2.30 Å (6 O)", "Bader_charge_e": -0.71}], "from_the_chosen_site_Å": 2.77, "film's_change": {"furthest_move": "Zn by 0.77 Å", "move_over_0.5_Å": "1 Zn and 1 O", "bonds_broken": "4 Zn–O", "bonds_made": "1 Zn–O"}, "atoms_within_3.5_Å_xyz": "O -0.67 -0.29 -0.14; O 0.67 0.29 0.14; Zn -1.73 1.03 0.93; Zn 1.80 -0.29 -1.56; Zn 0.51 2.31 -0.71; In -0.50 -2.48 -0.36; Zn -1.56 -0.37 -2.10; In 2.34 -0.67 1.41; O 0.90 -1.89 -2.01; O -1.26 2.63 -0.05; O 0.77 -2.45 1.38; O 1.13 1.35 -2.33; O -1.10 1.34 2.72; O 3.27 0.17 -0.41", "its_own_atoms'_wavenumbers_cm⁻¹": [845, 500, 401, 319, 281, 252], "formation_energy_eV": {"r²SCAN": 0.72, "HSE06": 0.92, "DD-PBE0": 0.92, "HISS": 0.85, "HSE06, relaxed": 0.91}, "to_add_for_a_free_energy_eV": {"against": "0.2 bar of O₂"}}, {"charge": "−1", "starting_structures": "14", "its_anions": [{"atom": "O", "its_metals_(and_how_many_O_each_has)": "Zn at 2.03 Å (4 O), In at 2.23 Å (5 O), Zn at 2.31 Å (5 O), In at 2.41 Å (6 O)", "Bader_charge_e": -0.95, "spin": 0.6}], "atoms_with_at_least_0.1_of_the_hole's_spin": [{"atom": "O", "its_metals_(and_how_many_O_each_has)": "Zn at 2.03 Å (4 O), In at 2.23 Å (5 O), Zn at 2.31 Å (5 O), In at 2.41 Å (6 O)", "Bader_charge_e": -0.95, "spin": 0.6, "is_the_defect's_own_atom": true}, {"atom": "O", "its_metals_(and_how_many_O_each_has)": "Zn at 1.95 Å (5 O), Zn at 2.02 Å (4 O), In at 2.10 Å (5 O), Zn at 2.11 Å (5 O)", "Bader_charge_e": -1.19, "spin": 0.19, "from_the_first_Å": 2.54, "is_the_defect's_own_atom": false}], "from_the_chosen_site_Å": 4.32, "film's_change": {"furthest_move": "O by 0.78 Å", "move_over_0.5_Å": "1 O, 3 In and 1 Zn", "bonds_broken": "4 In–O", "bonds_made": "3 In–O and 1 Zn–O"}, "atoms_within_3.5_Å_xyz": "O 0.00 0.00 0.00; Zn -1.29 -1.34 -0.81; In -0.50 1.95 0.96; Zn -0.19 0.79 -2.16; In 2.37 -0.39 -0.12; O 0.14 2.33 -1.00; O 1.79 0.38 -1.94; O -0.96 0.62 2.62; O 2.12 -0.58 1.94; O -2.78 -0.93 0.39; O -1.44 -0.56 -2.61; O 1.77 -2.38 -0.91; Zn -1.99 -1.17 2.20; Zn 2.22 2.32 -1.39", "formation_energy_eV": {"r²SCAN": 0.4, "HSE06": 0.6, "DD-PBE0": 0.3, "HISS": 0.07, "HSE06, relaxed": 0.51}, "of_which_the_images'_correction_in_r²SCAN_eV": 0.03, "the_hole_as_it_relaxed_in_HSE06_directly,_with_that_method's_lengths_and_spins": {"its_anions": [{"atom": "O", "its_metals_(and_how_many_O_each_has)": "Zn at 2.07 Å (4 O), In at 2.27 Å (5 O), In at 2.40 Å (6 O)", "spin": 0.81}], "atoms_with_at_least_0.1_of_the_hole's_spin": [{"atom": "O", "its_metals_(and_how_many_O_each_has)": "Zn at 2.07 Å (4 O), In at 2.27 Å (5 O), In at 2.40 Å (6 O)", "spin": 0.81, "is_the_defect's_own_atom": true}], "from_the_chosen_site_Å": 4.42, "from_the_other_charges'_forms_Å": {"0": 6.7, "−2": 0.2}, "film's_change": {"furthest_move": "O by 0.79 Å", "move_over_0.5_Å": "1 O, 3 In and 1 Zn", "bonds_broken": "5 In–O", "bonds_made": "2 In–O and 1 Zn–O"}, "formation_energy_eV": {"HSE06, relaxed": 0.51}}}, {"charge": "−2", "starting_structures": "48", "it_is": "an oxide ion", "its_anions": [{"atom": "O", "its_metals_(and_how_many_O_each_has)": "Zn at 1.95 Å (4 O), In at 2.11 Å (5 O), In at 2.19 Å (6 O)", "Bader_charge_e": -1.3}], "from_the_chosen_site_Å": 4.57, "film's_change": {"furthest_move": "In by 0.89 Å", "move_over_0.5_Å": "3 In, 1 O and 1 Zn", "bonds_broken": "6 In–O", "bonds_made": "4 In–O and 2 Zn–O"}, "atoms_within_3.5_Å_xyz": "O 0.00 0.00 0.00; Zn -1.32 -1.14 -0.87; In -0.54 1.92 0.70; In 2.16 -0.24 -0.24; Zn -0.27 0.95 -2.30; O 1.71 0.52 -2.12; O 0.08 2.53 -1.19; O -1.07 0.79 2.55; O 2.17 -0.51 1.86; O 1.64 -2.25 -1.04; O -2.88 -0.72 0.26; Zn -2.09 -0.97 2.05; O -1.54 -0.39 -2.71; O -1.26 -3.11 -0.65; In 1.03 0.81 3.17; O -0.68 -2.40 2.38; O 1.17 2.58 1.99", "its_own_atoms'_wavenumbers_cm⁻¹": [515, 464, 274], "highest_filled_Kohn–Sham_level,_where_it's_over_the_valence_edge_and_lies_at_the_defect,_from_the_conduction_edge_eV": {"r²SCAN": -0.56, "HSE06": -1.62, "DD-PBE0": -2.29, "HISS": -2.54, "HSE06, relaxed": -1.75}, "formation_energy_eV": {"r²SCAN": -0.16, "HSE06": -0.41, "DD-PBE0": -1.01, "HISS": -1.43, "HSE06, relaxed": -0.55}, "of_which_the_images'_correction_in_r²SCAN_eV": 0.23, "to_add_for_a_free_energy_eV": {"against": "0.2 bar of O₂", "100 °C": 0.38}}], "between_the_charges'_forms_in_r²SCAN_Å": {"0 and −1": 6.6, "0 and −2": 6.8, "−1 and −2": 0.3}, "levels_from_the_conduction_edge_eV": {"(0/−2)": {"r²SCAN": -0.44, "HSE06": -0.67, "DD-PBE0": -0.96, "HISS": -1.14, "HSE06, relaxed": -0.73}, "(0/−1)": {"r²SCAN": -0.32, "HSE06": -0.32, "DD-PBE0": -0.62, "HISS": -0.78, "HSE06, relaxed": -0.4}, "(−1/−2)": {"r²SCAN": -0.56, "HSE06": -1.02, "DD-PBE0": -1.31, "HISS": -1.5, "HSE06, relaxed": -1.06}}, "those_levels_over_the_valence_edge_eV": {"(0/−2)": {"r²SCAN": 0.55, "HSE06": 1.4, "DD-PBE0": 1.77, "HISS": 1.81, "HSE06, relaxed": 1.39}, "(0/−1)": {"r²SCAN": 0.67, "HSE06": 1.75, "DD-PBE0": 2.12, "HISS": 2.17, "HSE06, relaxed": 1.72}, "(−1/−2)": {"r²SCAN": 0.43, "HSE06": 1.05, "DD-PBE0": 1.43, "HISS": 1.45, "HSE06, relaxed": 1.06}}, "correlation_energy_U,_the_second_electron's_level_less_the_first's_eV": {"r²SCAN": -0.24, "HSE06": -0.7, "DD-PBE0": -0.69, "HISS": -0.72, "HSE06, relaxed": -0.66}, "stablest_of_these_charges_at_the_conduction_edge,_before_any_hop": {"r²SCAN": "−2", "HSE06": "−2", "DD-PBE0": "−2", "HISS": "−2", "HSE06, relaxed": "−2"}, "those_methods_agree_on_it": true, "notes": ["At charge −2, this is the form into which it settled while its hops were searched, 0.08 eV under the first search's lowest in r²SCAN.", "At charge −1, the film doesn't go back once the defect is undone, but in r²SCAN stays 0.13 eV over where it began.", "At charge −2, the film doesn't go back once the defect is undone, but in r²SCAN stays 0.13 eV over where it began."], "note_on_the_runs": "A run of rough relaxations has up to four, with the time of all and the steps of the longest.", "run_times": ["rough r²SCAN relaxations of a search, in our DFT code, 43 runs (162 to 163 atoms): 87 to 1,604 s each on 4 vCPUs (AMD EPYC, Intel Xeon).", "relaxations with a learned potential, and not DFT, 2 runs (163 atoms): 5 to 6 s each on one shared H100.", "r²SCAN relaxation and single point, in our DFT code, 7 runs (162 to 163 atoms): 168 to 527 s each on 8 vCPUs (AMD EPYC, Intel Xeon).", "single points in HSE06, DD-PBE0, HISS, with the search for lower states, in our DFT code, 5 runs (163 atoms): 39 to 114 s each on one H100.", "HSE06 relaxation and single point, in our DFT code, 7 runs (163 atoms): 23 to 55 s each on one H100.", "r²SCAN force constants by finite differences, in our DFT code, 4 runs (162 to 163 atoms): 172 to 371 s each on 8 vCPUs (AMD EPYC, Intel Xeon).", "the molecule O₂ in each method, in our DFT code (2 atoms): 44 s on one H200.", "rough r²SCAN relaxations of a search, in our DFT code (162 atoms): 44 s on 8 vCPUs (AMD EPYC).", "r²SCAN relaxation and single point, in our DFT code (162 atoms): 14 s on one H200.", "single points in HSE06, DD-PBE0, HISS, with the search for lower states, in our DFT code (162 atoms): 38 s on one H200.", "HSE06 relaxation and single point, in our DFT code (162 atoms): 26 s on one H200.", "single points in r²SCAN, HSE06, DD-PBE0, HISS, with the search for lower states, in our DFT code (162 atoms): 119 s on one H200.", "single points in HSE06, with the search for lower states, in our DFT code (162 atoms): 34 s on one H200."]}